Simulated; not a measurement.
{"formula": "KCdSb", "space_group": "P4/nmm", "property": "spin–orbit splittings at the band edges", "method": {"name": "r²SCAN with spin–orbit coupling", "program": "dft", "known_error": "In our tests on 11 semiconductors with no atom heavier than tellurium, r²SCAN's split-off energies were typically 5% under the measured ones (in Carrier and Wei, arXiv:cond-mat/0403409), while its gaps are usually too narrow, and its spin splittings have had only one test against measurement (Sakano et al., arXiv:1205.3005)."}, "notes": ["The bands, and so the gap, were made self-consistent with spin–orbit coupling, with no atom moved.", "The remaining notes are on the crystal's structure and ground state.", "A real form can lie above another if it is made at high pressure or temperature. DFT can also misrank two forms, as r²SCAN puts rutile above anatase, and hcp Co above bcc."], "caution": "The crystal's structure or ground state is in some doubt; see the notes after the results.", "structure": {"origin_choice": 2, "cell": {"a": 4.786, "c": 8.218}, "sites": [["K", "2c", 0.25, 0.25, 0.3431], ["Cd", "2a", 0.75, 0.25, 0], ["Sb", "2c", 0.25, 0.25, 0.7877]], "relaxed_in": "r²SCAN+rVV10", "starting_structure": "a calculated one from the Materials Project"}, "values": {"r²SCAN_gap_without_the_coupling_eV": 0.08, "r²SCAN_gap_with_the_coupling_eV": 0.0}, "ground_state": {"method": "r²SCAN+rVV10", "program": "dft", "energy_above_hull_meV_per_atom": 6, "magnetic_order": "none"}, "notes_on_the_results": {"notes": ["With the coupling any gap is under 0.05 eV in this functional, so there are no band edges to tell of.", "HSE06 with the coupling keeps a gap, of 0.15 eV.", "The remaining notes are on the crystal's structure and ground state.", "The crystal lies 6 meV per atom above another structure of this formula, one built by analogy with a form of NaCdSb, in space group Pnma.", "In r²SCAN+rVV10, a gap as narrow as this crystal's is often half the real one, or less."]}, "run_times": {"this_property": ["r²SCAN single point, 2 runs (6 atoms): 9 s (75 k-points) and 17 s (486 k-points) on 4 vCPUs.", "r²SCAN single point with band energies, 4 runs (6 atoms, 256 k-points): from 11 s (bands at 4 k-points) to 20 s (bands at 126 k-points) on 4 vCPUs (AMD EPYC), summing to 58 s.", "r²SCAN+SOC single point with band energies (6 atoms, 150 k-points, with a search for the band edges over many further k-points): 23 s on 16 vCPUs (AMD EPYC).", "Together these used 12 vCPU-minutes."]}}